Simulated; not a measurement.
{"formula": "KCuMnS3", "space_group": "P2_1/m", "property": "magnetic ground state among collinear orders", "method": {"name": "r²SCAN", "program": "dft", "known_error": "On metals of V to Ni other than oxides and halides in our tests, it told rightly whether a magnet has a net moment or is an antiferromagnet in 82 of 96, made strong magnets' net moments 14% too large on average, and gave moments to 13 of 22 that have no magnetic order. Its competing phases and elements may have used any of our builds. Put on one zero, their energies agreed within 0.13 meV per atom in nine of ten, but about one magnetic run in fifty ended in another state."}, "notes": ["The moments are spins alone, and a site's is that within a sphere whose radius is about 0.4 of its atom's shortest bond.", "A label such as S1 counts that element's sites, in the structure's order.", "Plain r²SCAN's moments in the antiferromagnetic metals that we tested were about right where the measured ones are large, but 1 to 2 μB too high where those are about 2 μB or less. Plain r²SCAN also gives moments, small or large, to many metals that have no magnetic order.", "Without a U, r²SCAN can turn an insulating sulfide or selenide with moments into a metal, as r²SCAN did GaV₄S₈ in our tests, though most such metals had no gap in HSE06 either."], "caution": "Some of these results are doubtful; see the notes after them.", "structure": {"cell": {"a": 8.14, "b": 3.617, "c": 8.902, "beta": 111.71}, "sites": [["K", "2e", 0.2264, 0.25, 0.2616], ["Cu", "2e", 0.0779, 0.25, 0.6003], ["Mn", "2e", 0.6762, 0.25, 0.1489], ["S", "2e", 0.1334, 0.25, 0.869], ["S", "2e", 0.5267, 0.25, 0.864], ["S", "2e", 0.7683, 0.25, 0.4364]], "relaxed_in": "r²SCAN", "starting_structure": "a calculated one from the Alexandria database"}, "values": {"magnetic_order": "antiferromagnetic", "kind_of_order_is_decided_in_this_method": false, "net_moment_μB_per_formula_unit": 0.0, "site_moments_μB": {"Mn": [3.25, -3.25], "S1": [0.07, -0.07], "S2": [0.14, -0.14], "S3": [0.06, -0.06]}, "list_of_orders": [{"order": "parallel spins", "energy_meV_per_magnetic_atom": 0}, {"order": "the ground state's order (spins opposed in none of the Mn–Mn pairs at 3.59 Å, all at 6.76 Å and none at 6.96 Å)", "energy_meV_per_magnetic_atom": 0.1}, {"order": "spins opposed in all of the Mn–Mn pairs at 3.59 Å, all at 6.76 Å and none at 6.96 Å", "energy_meV_per_magnetic_atom": 10.2}, {"order": "spins opposed in none of the Mn–Mn pairs at 3.59 Å, none at 6.76 Å and all at 6.96 Å", "energy_meV_per_magnetic_atom": 10.5}]}, "ground_state": {"method": "r²SCAN", "program": "dft", "energy_above_hull_meV_per_atom": 15}, "notes_on_the_results": {"notes": ["By their coarse meshes of k-points, the list's energies can be several meV off.", "The magnetic order is undecided, since the lowest states are too close to rank with confidence. One of them has a net moment of 3.0 μB per formula unit, and the values are for another. Spins are parallel out to 6.25 Å, and opposed in all of the Mn–Mn pairs at 6.76 Å and in none at 6.96 Å. The spins form (001) layers 2.5 to 5.8 Å apart, two up and two down.", "This is the lowest state found from ten collinear starts. The list's distances and energies, per Mn, are from rougher runs with fewer k-points, on the structure relaxed from parallel spins. With the two compared states relaxed and with the full k-points, this state lies 0.6 meV per Mn below parallel spins. The list leaves out further states, from +10.9 up."]}}